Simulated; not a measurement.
{"formula": "Cr3Ti4(PO4)6", "space_group": "P-1", "property": "effective masses", "method": {"name": "r²SCAN+U without spin–orbit coupling or phonons, as the bare bands' conductivity masses, averaged over each edge's carriers at 300 K", "program": "The DFT code and BoltzTraP2 26.3.1"}, "notes": ["A carrier's mass is the harmonic mean over directions.", "The distance to the next band is the least at one k-point, among the states within 0.1 eV of the edge.", "The moments are held in their order, which a real crystal may have lost at 300 K. Another order, even of nearly the same energy, can halve or double a heavy mass.", "Values are capped at 50 mₑ. A heavier mass is only rough, and the interpolation's noise can make it far too light.", "These masses can depend strongly on the U, and with the same U two codes differed by a quarter in one of our tests. Real carriers in such a crystal may hop as small polarons, which are left out.", "The remaining notes are on the crystal's structure and ground state.", "In our tests on oxides, the gap in r²SCAN with a U missed measured ones by 0.5 eV on average, and was about as often too wide as too narrow.", "r²SCAN+U can choose the wrong magnetic order, or give one to a crystal that really has none."], "caution": "Some of these results are doubtful; see the notes after them.", "values": {"electron_mass_mₑ": "over 50", "electron_masses_by_direction_mₑ": {"at 3° from [1−10]": "over 50", "at 17° from c": "over 50", "at 20° from [111]": "over 50"}, "electron_density_of_states_mass_mₑ": 15, "effective_density_of_conduction_states_at_300_K_per_cm3": 1.5e+21, "distance_to_the_next_conduction_band_of_its_spin_eV": 0.25, "hole_mass_mₑ": "over 50", "hole_masses_by_direction_mₑ": {"at 7° from [11−1]": "over 50", "at 6° from [111]": "over 50", "at 16° from [1−10]": "over 50"}, "hole_density_of_states_mass_mₑ": 18, "effective_density_of_valence_states_at_300_K_per_cm3": 1.9e+21, "distance_to_the_next_valence_band_of_its_spin_eV": 0.08}, "structure": {"cell": {"a": 6.38, "b": 8.105, "c": 9.475, "alpha": 105.95, "beta": 106.82, "gamma": 101.64}, "sites": [["Cr", "1a", 0, 0, 0], ["Cr", "2i", 0.2589, 0.8023, 0.2663], ["Ti", "2i", 0.0365, 0.7079, 0.5176], ["Ti", "2i", 0.3887, 0.4584, 0.1202], ["P", "2i", 0.1012, 0.5997, 0.84], ["P", "2i", 0.2259, 0.1412, 0.7698], ["P", "2i", 0.4107, 0.2412, 0.3784], ["O", "2i", 0.0241, 0.1924, 0.6714], ["O", "2i", 0.0823, 0.5583, 0.666], ["O", "2i", 0.1247, 0.7914, 0.9266], ["O", "2i", 0.1167, 0.5286, 0.1618], ["O", "2i", 0.1988, 0.9452, 0.698], ["O", "2i", 0.2221, 0.189, 0.9398], ["O", "2i", 0.2601, 0.2958, 0.471], ["O", "2i", 0.308, 0.5415, 0.9228], ["O", "2i", 0.3011, 0.048, 0.2625], ["O", "2i", 0.3498, 0.7284, 0.5025], ["O", "2i", 0.4341, 0.3611, 0.2793], ["O", "2i", 0.4567, 0.2581, 0.7746]], "relaxed_in": "r²SCAN+U (U = 1 eV on Cr and 1.4 eV on Ti)", "starting_structure": "a calculated one from the Materials Project"}, "ground_state": {"method": "r²SCAN+U", "program": "dft", "energy_above_hull_meV_per_atom": 21, "magnetic_order": "antiferromagnetic"}, "notes_on_the_results": {"notes": ["Electrons: 63 mₑ at 3° from [1−10], 170 at 17° from c and 820 at 20° from [111], with a harmonic mean of 130. Their density-of-states mass, with all bands and valleys, is 15.3 mₑ. At the edge's own wavevector, the next band of its spin lies 0.31 eV higher. Among the states within 0.1 eV of the edge, that vertical distance falls to about 0.25 eV.", "Holes: 290 mₑ at 7° from [11−1], 700 at 6° from [111] and 2700 at 16° from [1−10], with a harmonic mean of 570. Their density-of-states mass, with all bands and valleys, is 18.0 mₑ. At the edge's own wavevector, the next band of its spin lies 0.10 eV lower. Among the states within 0.1 eV of the edge, that vertical distance falls to about 0.08 eV.", "The gap of these bands, 1.55 eV, is well under HSE06's, 2.72, but HSE06 can overstate the gaps of such compounds, so either may be the nearer.", "The magnetic cell is twice as large as the crystal's primitive cell. That folds the bands, so the next band can be the same one, brought from another wavevector."], "on_the_method": {"known_error": "We have no test on magnets or on bands as narrow as its electrons' and holes', whose masses depend strongly on the functional and the U, and whose real carriers often hop as small polarons."}}, "run_times": {"this_property": ["r²SCAN+U single point with band energies, 7 runs (74 atoms, 48 k-points, spin-polarised): from 1.8 min (bands at 38 k-points) to 7.2 min (bands at 160 k-points) on 16 vCPUs (AMD EPYC), summing to 29 min.", "BoltzTraP2, band interpolation and Boltzmann transport (74 atoms, 24 bands, 38 irreducible k-points): 4 s on 4 vCPUs (AMD EPYC).", "Together these used 7.8 vCPU-hours."]}}